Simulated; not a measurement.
{"formula": "C12H20ClN5", "space_group": "P-1", "property": "refractive index and optical absorption", "method": {"name": "r²SCAN+rVV10 by independent particles, moved to HSE06's gap, without excitons, local fields, phonons or spin–orbit coupling", "program": "dft", "known_error": "In our tests on three crystals of molecules or rare-gas atoms the refractive index was 6 to 9% too high, partly because their relaxed cells are denser than the measured ones."}, "notes": ["Local fields, which are strong in a molecule or a molecular ion, would lower the index most along its bonds, and can halve the birefringence.", "The onsets rest on HSE06's gap, which is too narrow in such crystals, and leave out excitons, which lower a real edge and so take back much of that error, or reverse it. In our two tests, that gap lay 0.3 and 0.4 eV above the measured edge of absorption.", "Coordinates of k are in the reciprocal axes of the conventional cell.", "The remaining notes are on the crystal's structure and ground state.", "In a crystal of molecules, the gap in r²SCAN+rVV10 was typically 35 to 45% narrower than by G₀W₀ in our tests."], "values": {"refractive_index_at_long_wavelengths": 1.69, "electronic_permittivity": 2.86, "refractive_index_at_589_nm": 1.72, "refractive_index_at_589_nm_by_polarisation": {"at 26° from b": 1.56, "at 39° from c": 1.76, "at 50° from a": 1.83}, "birefringence_at_long_wavelengths": 0.242, "birefringence_at_589_nm": 0.274, "abbe_number": 33, "onset_of_direct_absorption_at_1_per_μm_eV": 4.94, "onset_above_band_gap_eV": 0.01, "onset_of_direct_absorption_at_10_per_μm_eV": 4.99, "direct_absorption_at_589_nm_per_μm": 0, "efficiency_of_an_ideal_solar_cell_0.5_μm_thick_by_direct_absorption_percent": 0.0}, "structure": {"cell": {"a": 8.603, "b": 8.722, "c": 9.182, "alpha": 90.54, "beta": 110.04, "gamma": 94.83}, "sites": [["C", "2i", 0.0232, 0.138, 0.2204], ["C", "2i", 0.0651, 0.0231, 0.8281], ["C", "2i", 0.0602, 0.272, 0.4684], ["C", "2i", 0.0909, 0.3849, 0.6956], ["C", "2i", 0.219, 0.7802, 0.7276], ["C", "2i", 0.253, 0.0181, 0.8951], ["C", "2i", 0.3127, 0.9386, 0.778], ["C", "2i", 0.317, 0.3333, 0.6463], ["C", "2i", 0.3492, 0.8622, 0.3569], ["C", "2i", 0.378, 0.4148, 0.1723], ["C", "2i", 0.4123, 0.5871, 0.1592], ["C", "2i", 0.4312, 0.7147, 0.4094], ["H", "2i", -0.0002, 0.2104, 0.119], ["H", "2i", 0.0188, 0.0765, 0.9114], ["H", "2i", 0.0323, 0.0931, 0.7256], ["H", "2i", 0.1568, 0.1355, 0.2748], ["H", "2i", 0.248, 0.7052, 0.8271], ["H", "2i", 0.2523, 0.7249, 0.6373], ["H", "2i", 0.2852, 0.9537, 1.0021], ["H", "2i", 0.2587, 0.8473, 0.2394], ["H", "2i", 0.2926, 0.009, 0.6761], ["H", "2i", 0.3152, 0.1344, 0.9261], ["H", "2i", 0.2822, 0.8934, 0.4328], ["H", "2i", 0.296, 0.3642, 0.0604], ["H", "2i", 0.296, 0.6414, 0.1215], ["H", "2i", 0.3184, 0.3912, 0.2584], ["H", "2i", 0.3369, 0.6226, 0.4107], ["H", "2i", 0.4458, 0.9255, 0.8272], ["H", "2i", 0.4416, 0.957, 0.3599], ["H", "2i", 0.473, 0.6094, 0.0741], ["H", "2i", 0.4941, 0.3603, 0.2061], ["H", "2i", 0.4777, 0.2686, 0.4741], ["N", "2i", 0.0155, 0.6689, 0.4381], ["N", "2i", 0.04, 0.7905, 0.67], ["N", "2i", 0.2248, 0.2698, 0.5066], ["N", "2i", 0.2534, 0.3939, 0.7491], ["N", "2i", 0.4835, 0.3373, 0.6925], ["Cl", "2i", 0.0007, 0.4527, 0.8261]], "relaxed_in": "r²SCAN+rVV10", "starting_structure": "a measured one from the Crystallography Open Database"}, "ground_state": {"method": "r²SCAN+rVV10", "program": "dft", "energy_above_hull_meV_per_atom": 157, "magnetic_order": "none"}, "notes_on_the_results": {"notes": ["Every transition is moved up by 0.93 eV, which makes the least direct gap 4.94 eV, as in HSE06. That is also its band gap, to within 0.02 eV.", "The transition across r²SCAN+rVV10's least direct gap, at a point near k = (−0.33, 0.11, 0.42), is weak: its Kane energy 2|p|²/m is 0.28 eV, as a mean over polarisations. The first transition at that point whose mean Kane energy is 1 eV or more lies 0.71 eV higher. But absorption is strong just above that gap, so the transition across the least direct gap doesn't describe the edge.", "Some polarisation reaches 1 per μm at 4.94 eV, and each has done so by 5.07 eV. But they don't all reach it at once until 5.69 eV.", "Up to 12 eV, the mean ε₂, smoothed by 0.1 eV, has peaks of 1.7 at 5.2 eV, 5.7 at 5.8 eV, 2.8 at 6.9 eV and 0.51 at 7.7 eV.", "The remaining notes are on the crystal's structure and ground state.", "Its volume ends 5% smaller than in the measured structure from which it began. The calculation leaves out thermal and zero-point expansion."]}, "run_times": {"this_property": ["HSE06 single point with band energies (76 atoms, 12 k-points, bands at 10 k-points): 44 s on 32 vCPUs (Intel Xeon).", "r²SCAN+rVV10 single point with independent-particle optics (76 atoms, 36 k-points, 267 bands, k·p interpolation between the k-points): 77 s on 16 vCPUs (Intel Xeon).", "r²SCAN+rVV10 single point with independent-particle optics (76 atoms, 36 k-points, 1 k-point for the optics, 109 empty bands): 27 s on 16 vCPUs (AMD EPYC).", "Together these used 51 vCPU-minutes."]}}